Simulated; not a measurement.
{"molecule": "TiCpF2", "what": "How (cyclopentadienyl)difluorotitanium ionises, takes up an electron and breaks into ions, in the gas", "formula": "C5H5F2Ti", "ligands": {"Cp": "cyclopentadienyl"}, "about": "Each species is calculated as one molecule in vacuum, in its lowest form found. Molecules are chosen to fill series, and some have never been made.", "series": ["The ions of MCpF2, in the gas", "The ions of TiF2X, in the gas", "The ions of TiCpX2, in the gas", "The ions of TiCpFₙ, in the gas", "Ions by the loss of Cp from MCpF2, in the gas", "Ions by the loss of X from TiF2X, in the gas", "Ions by the loss of Cp from TiCpX2, in the gas", "Ions by the loss of Cp from TiCpFₙ, in the gas", "Ions by the loss of F from MCpF2, in the gas", "Ions by the loss of F from TiF2X, in the gas", "Ions by the loss of X from TiCpX2, in the gas", "Ions by the loss of F from TiCpFₙ, in the gas"], "method": {"program": "PySCF 2.15.1, with density fitting. Our own code converges most of its orbitals, by direct minimisation, moves the atoms, and does some of its sums in a faster order.", "structures": "Relaxed in ωB97X-D3(BJ) and def2-TZVP (def2-SVP on C and H past 12 atoms), with core potentials beyond Kr, and with diffuse s and p functions for an anion. Differences of its forces gave the harmonic vibrations. Hirshfeld's charges and spins rest on spherical, spin-restricted Hartree–Fock atoms in their ground configurations, with fractional fillings.", "search": "A neutral's shapes, conformers and spins were searched with the learned potential OrbMol-v2, and then with DFT. Each ion was relaxed in its likely spins, first in def2-SVP, from the neutral's structure, from forms that the potential proposed and, with up to 8 atoms, from stretched and bent ones. It's the lowest form that any start reached, even if its bonds changed. Other isomers weren't searched for, and may lie lower.", "energies": "Differences of single points on those structures, with all electrons and scalar relativity (X2C), in x2c-TZVPPall with diffuse s, p and d functions (on H, x2c-TZVPall with a diffuse s). Each electronic state is the lowest found in ωB97X-D3(BJ), and the other methods start from it. Open shells are unrestricted, and so is a singlet where that was found to lower it. The main method is ωB97M-V, whose VV10 term is added after convergence, and B2GP-PLYP is a double hybrid. Each species has the spin that is lowest in ωB97M-V, unless all three other functionals put another lower. PBE0, and r²SCAN more so, tend to spread a hole or an extra electron too widely, which makes such ions too stable. An anion counts only if it holds its electron, in ωB97M-V and at its own structure, since the energy of one that doesn't depends on the basis.", "CCSD(T)": "On BHandHLYP's determinant of the same state, in x2c-QZVPPall with diffuse s to f functions (on H, x2c-TZVPPall with diffuse s and p). The empty orbitals are cut to the natural ones with fillings over about 10⁻⁴, and MP2 adds the rest. The valence is correlated, with the outer core of groups 1 to 12 and the filled d shell of groups 13 and 14. It isn't extrapolated to a complete basis.", "shared_terms": "Every method's value includes the same spin–orbit shift, from two-component X2C with Boettger's screening, in a split-valence basis, with 30% exact and 70% non-collinear Slater exchange, whose spin part is scaled where a transition metal's spin would otherwise change. In tests that scaling itself lowered a state by up to 0.14 eV (2% of an ionisation energy), and which states had it isn't recorded. The shift can also miss much of a degenerate level's lowering, which matters most in small radicals of heavy metals. Adiabatic values and thresholds are for 0 K, with the same unscaled zero-point energies. Vertical ones have none. An affinity is positive where the anion lies below the neutral.", "neutrals_whose_search_was_refined_in_PBE0-D3(BJ)_in_dft": ["TiCpF2", "TiF2", "Cp"]}, "checks_against_measurements": ["On 24 measured vertical ionisation energies of transition metals' compounds (d⁰ and d¹⁰ halides and oxides, metallocenes and two carbonyls), ωB97M-V is off by a mean of 0.22 eV (2.3%), which passes the limit of 5% that was set beforehand, as do its trends. It had no case like this one, so this counts as unchecked.", "On 23 measured adiabatic ionisation energies of transition metals' compounds (small oxides, carbonyls, Cp compounds and three monofluorides), ωB97M-V is off by a mean of 0.22 eV (2.9%), which passes the limit of 5% that was set beforehand, as do its trends. It had no case like this one, so this counts as unchecked.", "On 36 measured adiabatic electron affinities of transition metals' compounds (mostly oxides and carbonyls, with only two halides), ωB97M-V is off by a mean of 0.20 eV (9.8%), which passes the limit of 12% that was set beforehand, as do its trends. It had no case like this one, so this counts as unchecked.", "On 14 measured vertical detachment energies (two thirds of them of metal halides' closed-shell anions), ωB97M-V is off by a mean of 0.13 eV (2.7%), but that is too few to judge. It gave no value for 1 more. Its mean signed error is -2.0%, and its largest is 0.22 eV. Its differences between related molecules are 17% off, and 5 of the 5 that are clearly not zero have the right sign. The other methods' mean errors are PBE0-D3(BJ) 11.1% on 14, r²SCAN-D4 15.0% on 14, B2GP-PLYP-D3(BJ) 5.4% on 14, CCSD(T) 1.2% on 14.", "On 16 measured thresholds of dissociative ionisation (of halomethanes, three hydrides and three carbonyls), ωB97M-V is off by a mean of 0.25 eV (2.1%), which passes the limit of 3% that was set beforehand, as do its trends. It had no case like this one, so this counts as unchecked.", "Vertical affinities and the other thresholds have no check of their own."], "check_of_the_search": "120 of these molecules, of up to 25 atoms, were drawn at random and calculated again from other starts, with twice the search. Of 63 main-group ones, 59 kept their ionisation energies and adiabatic affinity within 0.05 eV (about 0.5% of an ionisation energy), and in 1 a value changed by over 0.2 eV or only one search found the ion. Of 57 with a transition metal, 54 kept their ionisation energies and adiabatic affinity within 0.05 eV (about 0.5% of an ionisation energy), and in none a value changed by over 0.2 eV or only one search found the ion.", "check_in_a_second_code": "Psi4 1.11 repeated ωB97M-V's single points for 56 small molecules drawn at random, from its own first guess and with no search for the electronic state. Of 99 adiabatic ionisation energies and affinities, 88 agree within 0.02 eV (about 0.2% of an ionisation energy, or 1% of an affinity), and 9 differ by over 0.1 eV. In 8 of those Psi4's total energies are the higher, as they would be if it stopped in a higher state. The median difference is 0.3 meV. ", "doubts": ["Some of these results are doubtful; see the notes after them."], "ionisation": {"vertical_ionisation_energy": {"eV": {"ωB97M-V": 7.98, "PBE0-D3(BJ)": 7.87, "r²SCAN-D4": 7.62, "B2GP-PLYP-D3(BJ)": 7.71, "CCSD(T)": 7.81}, "agreement": "They agree on its sign, and span 0.36 eV (5% of ωB97M-V's).", "of_which_eV": {"spin–orbit": 0.0}}, "adiabatic_ionisation_energy": {"eV": {"ωB97M-V": 7.84, "PBE0-D3(BJ)": 7.72, "r²SCAN-D4": 7.52, "B2GP-PLYP-D3(BJ)": 7.62, "CCSD(T)": 7.7}, "agreement": "They agree on its sign, and span 0.32 eV (4% of ωB97M-V's).", "of_which_eV": {"zero-point": 0.02, "spin–orbit": 0.0}}, "the_ion's_relaxation_from_the_neutral's_structure_in_ωB97M-V_eV": -0.16, "the_orbital_that_is_emptied_in_ωB97M-V": {"percent_on": {"Ti 3d": 82, "Ti 4s": 8, "beyond the free atoms' filled and partly filled shells": 5}, "rms_radius_Å": 1.1, "without_that_electron_it_is_a": "singlet"}}, "attachment": {"vertical_electron_affinity": {"eV": {"ωB97M-V": 0.3, "PBE0-D3(BJ)": 0.21, "r²SCAN-D4": 0.26, "B2GP-PLYP-D3(BJ)": 0.16, "CCSD(T)": 0.31}, "agreement": "They agree on its sign, and span 0.15 eV (50% of ωB97M-V's).", "of_which_eV": {"spin–orbit": 0.0}}, "adiabatic_electron_affinity": {"eV": {"ωB97M-V": 0.6, "PBE0-D3(BJ)": 0.57, "r²SCAN-D4": 0.53, "B2GP-PLYP-D3(BJ)": 0.49, "CCSD(T)": 0.48}, "agreement": "They agree on its sign, and span 0.12 eV (20% of ωB97M-V's).", "of_which_eV": {"zero-point": 0.08, "spin–orbit": 0.0}}, "anion's_vertical_detachment_energy": {"eV": {"ωB97M-V": 0.96, "PBE0-D3(BJ)": 0.97, "r²SCAN-D4": 0.92, "B2GP-PLYP-D3(BJ)": 0.85, "CCSD(T)": 0.87}, "agreement": "They agree on its sign, and span 0.12 eV (12% of ωB97M-V's).", "of_which_eV": {"spin–orbit": 0.0}}, "the_ion's_relaxation_from_the_neutral's_structure_in_ωB97M-V_eV": -0.22, "the_extra_electron's_orbital_in_the_relaxed_anion_in_ωB97M-V": {"percent_on": {"Ti 3d": 80, "C 2p": 8, "F 2p": 7, "beyond the free atoms' filled and partly filled shells": 5}, "rms_radius_Å": 1.3, "without_that_electron_it_is_a": "doublet"}}, "breaking": {"a_threshold_is": "The least energy that an electron has to bring, for two parts at rest in their lowest forms. An ion can appear later than that, since no barrier or rate of breaking is calculated, and attachment happens only at the molecule's resonances, which aren't calculated either. A negative threshold means that the step gives out energy. To break a bond into neutrals or an ion pair, an electron usually has to excite the molecule first, which can take several eV more than the energy given. Only the breaks that are listed were calculated, and another, such as one within a ligand or the loss of H2 or HX, may need less.", "breaks": [{"parts": [{"species": "TiF2", "name": "titanium difluoride", "spins": {"TiF2": "triplet", "TiF2⁺": "doublet", "TiF2⁻": "doublet"}, "in_ωB97M-V_eV": {"adiabatic ionisation energy": 7.85, "adiabatic electron affinity": 1.07}}, {"species": "Cp", "name": "cyclopentadienyl radical", "spins": {"Cp": "doublet", "Cp⁺": "triplet", "Cp⁻": "singlet"}, "in_ωB97M-V_eV": {"adiabatic ionisation energy": 8.32, "adiabatic electron affinity": 1.78}}], "thresholds": [{"bond dissociation energy at 0 K": "TiCpF2 → TiF2 + Cp", "eV": {"ωB97M-V": 4.11, "PBE0-D3(BJ)": 4.09, "r²SCAN-D4": 4.11, "B2GP-PLYP-D3(BJ)": 4.21, "CCSD(T)": 4.38}, "agreement": "They agree on its sign, and span 0.29 eV (7% of ωB97M-V's).", "of_which_eV": {"zero-point": -0.2, "spin–orbit": 0.0}}, {"dissociative ionisation": "e⁻ + TiCpF2 → TiF2⁺ + Cp + 2 e⁻", "eV": {"ωB97M-V": 11.96, "PBE0-D3(BJ)": 11.98, "r²SCAN-D4": 11.98, "B2GP-PLYP-D3(BJ)": 12.1, "CCSD(T)": 12.26}, "agreement": "They agree on its sign, and span 0.30 eV (3% of ωB97M-V's).", "of_which_eV": {"zero-point": -0.18, "spin–orbit": 0.0}, "dissociation_energy_of_TiCpF2⁺_into_these_in_ωB97M-V_eV": 4.12}, {"dissociative ionisation": "e⁻ + TiCpF2 → TiF2 + Cp⁺ + 2 e⁻", "eV": {"ωB97M-V": 12.43, "PBE0-D3(BJ)": 12.33, "r²SCAN-D4": 12.3, "B2GP-PLYP-D3(BJ)": 12.39, "CCSD(T)": 12.78}, "agreement": "They agree on its sign, and span 0.48 eV (4% of ωB97M-V's).", "of_which_eV": {"zero-point": -0.12, "spin–orbit": 0.0}, "dissociation_energy_of_TiCpF2⁺_into_these_in_ωB97M-V_eV": 4.59}, {"dissociative attachment": "e⁻ + TiCpF2 → TiF2⁻ + Cp", "eV": {"ωB97M-V": 3.04, "PBE0-D3(BJ)": 3.24, "r²SCAN-D4": 3.28, "B2GP-PLYP-D3(BJ)": 3.22, "CCSD(T)": 3.28}, "agreement": "They agree on its sign, and span 0.24 eV (8% of ωB97M-V's).", "of_which_eV": {"zero-point": -0.22, "spin–orbit": 0.0}, "dissociation_energy_of_TiCpF2⁻_into_these_in_ωB97M-V_eV": 3.64}, {"dissociative attachment": "e⁻ + TiCpF2 → TiF2 + Cp⁻", "eV": {"ωB97M-V": 2.33, "PBE0-D3(BJ)": 2.36, "r²SCAN-D4": 2.42, "B2GP-PLYP-D3(BJ)": 2.37, "CCSD(T)": 2.57}, "agreement": "They agree on its sign, and span 0.24 eV (10% of ωB97M-V's).", "of_which_eV": {"zero-point": -0.2, "spin–orbit": 0.0}, "dissociation_energy_of_TiCpF2⁻_into_these_in_ωB97M-V_eV": 2.93}, {"ion pair": "e⁻ + TiCpF2 → TiF2⁺ + Cp⁻ + e⁻", "eV": {"ωB97M-V": 10.17, "PBE0-D3(BJ)": 10.25, "r²SCAN-D4": 10.29, "B2GP-PLYP-D3(BJ)": 10.26, "CCSD(T)": 10.45}, "agreement": "They agree on its sign, and span 0.28 eV (3% of ωB97M-V's).", "of_which_eV": {"zero-point": -0.18, "spin–orbit": 0.0}}]}, {"parts": [{"species": "TiCpF", "name": "(cyclopentadienyl)fluorotitanium", "spins": {"TiCpF": "triplet", "TiCpF⁺": "doublet", "TiCpF⁻": "quartet"}, "in_ωB97M-V_eV": {"adiabatic ionisation energy": 6.42, "adiabatic electron affinity": 0.28}}, {"species": "F", "name": "fluorine atom", "spins": {"F": "doublet", "F⁺": "triplet", "F⁻": "singlet"}, "in_ωB97M-V_eV": {"adiabatic ionisation energy": 17.43, "adiabatic electron affinity": 3.34}}], "thresholds": [{"bond dissociation energy at 0 K": "TiCpF2 → TiCpF + F", "eV": {"ωB97M-V": 6.11, "PBE0-D3(BJ)": 6.01, "r²SCAN-D4": 6.27, "B2GP-PLYP-D3(BJ)": 6.13, "CCSD(T)": 6.26}, "agreement": "They agree on its sign, and span 0.26 eV (4% of ωB97M-V's).", "of_which_eV": {"zero-point": -0.1, "spin–orbit": 0.0}}, {"dissociative ionisation": "e⁻ + TiCpF2 → TiCpF⁺ + F + 2 e⁻", "eV": {"ωB97M-V": 12.53, "PBE0-D3(BJ)": 12.42, "r²SCAN-D4": 12.69, "B2GP-PLYP-D3(BJ)": 12.55, "CCSD(T)": 12.72}, "agreement": "They agree on its sign, and span 0.30 eV (2% of ωB97M-V's).", "of_which_eV": {"zero-point": -0.07, "spin–orbit": 0.0}, "dissociation_energy_of_TiCpF2⁺_into_these_in_ωB97M-V_eV": 4.69}, {"dissociative ionisation": "e⁻ + TiCpF2 → TiCpF + F⁺ + 2 e⁻", "eV": {"ωB97M-V": 23.54, "PBE0-D3(BJ)": 23.44, "r²SCAN-D4": 23.79, "B2GP-PLYP-D3(BJ)": 23.5, "CCSD(T)": 23.59}, "agreement": "They agree on its sign, and span 0.35 eV (1% of ωB97M-V's).", "of_which_eV": {"zero-point": -0.1, "spin–orbit": 0.0}, "dissociation_energy_of_TiCpF2⁺_into_these_in_ωB97M-V_eV": 15.7}, {"dissociative attachment": "e⁻ + TiCpF2 → TiCpF⁻ + F", "eV": {"ωB97M-V": 5.82, "PBE0-D3(BJ)": 5.52, "r²SCAN-D4": 5.7, "B2GP-PLYP-D3(BJ)": 5.83, "CCSD(T)": 5.87}, "agreement": "They agree on its sign, and span 0.35 eV (6% of ωB97M-V's).", "of_which_eV": {"zero-point": -0.15, "spin–orbit": 0.0}, "dissociation_energy_of_TiCpF2⁻_into_these_in_ωB97M-V_eV": 6.42}, {"dissociative attachment": "e⁻ + TiCpF2 → TiCpF + F⁻", "eV": {"ωB97M-V": 2.77, "PBE0-D3(BJ)": 2.79, "r²SCAN-D4": 2.98, "B2GP-PLYP-D3(BJ)": 2.78, "CCSD(T)": 2.92}, "agreement": "They agree on its sign, and span 0.21 eV (8% of ωB97M-V's).", "of_which_eV": {"zero-point": -0.1, "spin–orbit": 0.0}, "dissociation_energy_of_TiCpF2⁻_into_these_in_ωB97M-V_eV": 3.37}, {"ion pair": "e⁻ + TiCpF2 → TiCpF⁺ + F⁻ + e⁻", "eV": {"ωB97M-V": 9.19, "PBE0-D3(BJ)": 9.2, "r²SCAN-D4": 9.4, "B2GP-PLYP-D3(BJ)": 9.2, "CCSD(T)": 9.38}, "agreement": "They agree on its sign, and span 0.21 eV (2% of ωB97M-V's).", "of_which_eV": {"zero-point": -0.07, "spin–orbit": 0.0}}]}], "notes": ["In ωB97M-V the lowest dissociative ionisation here is e⁻ + TiCpF2 → TiF2⁺ + Cp + 2 e⁻, at 11.96 eV. It's the lowest in the other methods too.", "In ωB97M-V the lowest dissociative attachment here is e⁻ + TiCpF2 → TiF2 + Cp⁻, at 2.33 eV. It's the lowest in the other methods too."]}, "structures": [{"species": "TiCpF2", "spin": "doublet", "⟨S²⟩_in_ωB97M-V": 0.75, "in_ωB97X-D3(BJ)": {"parts": [{"part": "Ti", "count": 1, "Hirshfeld_charge_e": 0.52, "Hirshfeld_spin": 0.94}, {"part": "Cp", "count": 1, "distances_Å": {"Ti–C": [2.328, 2.335, 2.34, 2.36, 2.364]}, "Hirshfeld_charge_e": 0.05, "Hirshfeld_spin": 0.06}, {"part": "F", "count": 2, "distances_Å": {"Ti–F": 1.801}, "Hirshfeld_charge_e": -0.28, "Hirshfeld_spin": 0.0}], "angles_degrees": {"Cp–Ti–F": [121, 122], "F–Ti–F": [117]}, "zero_point_energy_eV": 2.433, "atoms_Å": "Ti 0.000 0.000 0.000; C 1.349 1.571 1.065; C 1.623 0.319 1.684; C 2.189 -0.537 0.714; C 2.276 0.180 -0.512; C 1.777 1.488 -0.286; H 0.907 2.443 1.548; H 1.383 0.047 2.712; H 2.467 -1.580 0.868; H 2.663 -0.206 -1.455; H 1.673 2.269 -1.039; F -0.901 0.755 -1.364; F -0.828 -1.330 0.888"}}, {"species": "TiCpF2⁺", "spin": "singlet", "spins_relaxed": ["singlet", "triplet"], "starts_relaxed": {"by the learned potential": 26, "by DFT": 3}, "in_ωB97X-D3(BJ)": {"parts": [{"part": "Ti", "count": 1, "Hirshfeld_charge_e": 0.84}, {"part": "Cp", "count": 1, "distances_Å": {"Ti–C": [2.267, 2.284, 2.297, 2.313, 2.315]}, "Hirshfeld_charge_e": 0.5}, {"part": "F", "count": 2, "distances_Å": {"Ti–F": 1.734}, "Hirshfeld_charge_e": -0.17}], "angles_degrees": {"Cp–Ti–F": [122], "F–Ti–F": [117]}, "zero_point_energy_eV": 2.455, "atoms_Å": "Ti 0.000 0.000 0.000; C -0.449 1.889 -1.171; C 0.740 2.152 -0.416; C 1.727 1.253 -0.852; C 1.165 0.452 -1.912; C -0.160 0.880 -2.135; H -1.410 2.398 -1.048; H 0.834 2.864 0.406; H 2.734 1.154 -0.442; H 1.678 -0.352 -2.446; H -0.866 0.448 -2.846; F 0.447 0.086 1.673; F -0.959 -1.363 -0.477"}}, {"species": "TiCpF2⁻", "spin": "triplet", "⟨S²⟩_in_ωB97M-V": 2.0, "spins_relaxed": ["singlet", "triplet"], "electronic_energies_of_other_low_spins_over_this_one_eV": {"singlet": {"ωB97M-V": 0.09, "PBE0-D3(BJ)": 0.17, "r²SCAN-D4": 0.12, "B2GP-PLYP-D3(BJ)": 0.14, "note": "This is a mixture of spins (⟨S²⟩ is 0.55 in ωB97M-V), so the pure singlet's gap may differ much."}}, "starts_relaxed": {"by the learned potential": 44, "by DFT": 4}, "in_ωB97X-D3(BJ)": {"parts": [{"part": "Ti", "count": 1, "Hirshfeld_charge_e": 0.2, "Hirshfeld_spin": 1.69}, {"part": "Cp", "count": 1, "distances_Å": {"Ti–C": [2.357, 2.365, 2.396, 2.409, 2.432]}, "Hirshfeld_charge_e": -0.39, "Hirshfeld_spin": 0.24}, {"part": "F", "count": 2, "distances_Å": {"Ti–F": 1.919}, "Hirshfeld_charge_e": -0.4, "Hirshfeld_spin": 0.04}], "angles_degrees": {"Cp–Ti–F": [125, 130], "F–Ti–F": [105]}, "zero_point_energy_eV": 2.357, "atoms_Å": "Ti 0.000 0.000 0.000; C -1.362 -1.891 -0.354; C -2.013 -1.077 0.616; C -1.209 -1.064 1.792; C -0.073 -1.876 1.547; C -0.154 -2.380 0.224; H -1.718 -2.093 -1.366; H -2.952 -0.538 0.475; H -1.426 -0.525 2.715; H 0.769 -2.010 2.227; H 0.577 -3.030 -0.261; F -0.578 1.249 -1.337; F 1.748 0.599 0.542"}}], "notes_on_the_results": {"doubts": ["The singlet of TiCpF2⁻ lies too close to its triplet to be sure of its spin.", "The doublet of TiCpF⁻ lies too close to its quartet to be sure of its spin.", "In ωB97M-V, TiCpF2⁻ at the neutral's structure is a mixture of spins (⟨S²⟩ is 0.18, against 0.00 for a pure singlet), and no energy is corrected for that."]}, "run_times": ["ωB97X-D3(BJ) relaxations of a neutral species, with its vibrations, and its single points in four functionals and with spin–orbit coupling, and its ions at that structure, its Hartree–Fock orbitals and its dipole in small fields, in PySCF, 2 runs (12 to 13 atoms): 976 to 3,027 s each on 8 vCPUs (AMD EPYC, Intel Xeon).", "CCSD(T) in a quadruple-zeta basis, in PySCF, 6 runs (13 atoms): 529 to 10,053 s each on 32 vCPUs (AMD EPYC, Intel Xeon).", "search over the ions' shapes, conformers and spins, with the learned potential OrbMol-v2, 4 runs (3 to 13 atoms): 17 to 72 s each on 4 vCPUs (AMD EPYC).", "ωB97X-D3(BJ) relaxations of a cation, with its vibrations, and its single points in four functionals and with spin–orbit coupling, in PySCF, 2 runs (12 to 13 atoms): 621 to 1,068 s each on 8 vCPUs (AMD EPYC).", "ωB97X-D3(BJ) relaxations of an anion, with its vibrations, and its single points in four functionals and with spin–orbit coupling, in PySCF, 2 runs (12 to 13 atoms): 1,491 to 1,884 s each on 8 vCPUs (AMD EPYC, Intel Xeon).", "ωB97X-D3(BJ) relaxations of a neutral species, with its vibrations, and its single points in four functionals and with spin–orbit coupling, and its ions at that structure, its Hartree–Fock orbitals and its dipole in small fields, in PySCF, 3 runs (1 to 10 atoms): 14 to 519 s each on 4 vCPUs (AMD EPYC).", "CCSD(T) in a quadruple-zeta basis, in PySCF, 6 runs (3 to 10 atoms): 83 to 487 s each on 8 vCPUs (AMD EPYC, Intel Xeon).", "ωB97X-D3(BJ) relaxations of a cation, with its vibrations, and its single points in four functionals and with spin–orbit coupling, in PySCF, 3 runs (1 to 10 atoms): 10 to 537 s each on 4 vCPUs (AMD EPYC).", "ωB97X-D3(BJ) relaxations of an anion, with its vibrations, and its single points in four functionals and with spin–orbit coupling, in PySCF, 3 runs (1 to 10 atoms): 13 to 441 s each on 4 vCPUs (AMD EPYC).", "search over shapes, conformers and spins, with the learned potential OrbMol-v2 (12 atoms): 44 s on 4 vCPUs (AMD EPYC).", "CCSD(T) in a quadruple-zeta basis, in PySCF, 6 runs (12 atoms): 2,899 to 5,580 s each on 16 vCPUs (AMD EPYC, Intel Xeon).", "CCSD(T) in a quadruple-zeta basis, in PySCF, 3 runs (1 atoms): 7 to 8 s each on 4 vCPUs (AMD EPYC).", "a repeat of two charges' ωB97M-V single points, for the orbital between them, in PySCF (13 atoms): 230 s on 8 vCPUs (AMD EPYC)."]}